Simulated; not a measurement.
{"formula": "VWC", "space_group": "P3m1", "property": "Bader charges", "method": {"name": "r²SCAN, with Bader's analysis of the density", "program": "our DFT code", "known_error": "In our tests on over 100 crystals, our DFT code's and VASP's mean charges of an element differed by 0.01 e in the median, and by about 0.3 e at most, in perchlorates, where our DFT code's match a calculation with all the electrons."}, "notes": ["A Bader charge is not an oxidation state: in a salt it's usually smaller, and in an alloy it also counts how the atoms share the space.", "Our own script averages the atoms' charges, and gives any maximum of the density on a bond between two like atoms of a non-metal or metalloid to those atoms.", "Electrons between the atoms, as in an electride, count as an atom's unless the density has a maximum there.", "The values leave out spin–orbit coupling."], "structure": {"cell": {"a": 2.968, "c": 4.566}, "sites": [["V", "1a", 0, 0, 0], ["W", "1b", "1/3", "2/3", 0.4934], ["C", "1c", "2/3", "1/3", 0.7646]], "relaxed_in": "r²SCAN", "starting_structure": "a calculated one from the Alexandria database"}, "values": {"mean_charges_e": {"V": 1.19, "W": 0.52, "C": -1.71}, "mean_basin_volumes_Å3": {"V": 9.4, "W": 15.7, "C": 9.7}}, "ground_state": {"method": "r²SCAN", "program": "our DFT code", "energy_above_hull_meV_per_atom": 91, "magnetic_order": "none"}, "run_times": {"this_property": ["Our DFT code, r²SCAN single point with Bader charges (3 atoms, 7,260 k-points): 25 s on 4 vCPUs (AMD EPYC)."]}}